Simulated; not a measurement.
{"formula": "TiN", "space_group": "Fm-3m", "property": "relaxed structure and ground state", "method": {"name": "RPBE", "program": "dft", "in_general": "The crystal is relaxed with density functional theory in a plane-wave PAW code, using RPBE, a GGA functional, with spin. DFT starts from a learned potential's guess (PET-MAD or PET-OMat) where that lies near the starting structure, and from the starting structure too where the guess goes far. A few collinear magnetic orders are tried wherever a moment survives, and the relaxation keeps the starting symmetry unless such an order lowers it. All this is at 0 K, for perfectly ordered crystals, without zero-point energy, spin–orbit coupling, a Hubbard U or long-range dispersion forces."}, "values": {"volume_Å3_per_atom": 9.76, "density_g_per_cm3": 5.26, "formation_energy_eV_per_atom": -1.522, "band_gap_eV": 0.0, "magnetic_order": "none"}, "structure": {"cell": {"a": 4.274}, "sites": [["Ti", "4a", 0, 0, 0], ["N", "4b", 0.5, 0.5, 0.5]], "relaxed_in": "RPBE", "starting_structure": "a measured one from the Crystallography Open Database", "before_relaxation": {"space_group": "Fm-3m", "cell": {"a": 4.238}, "sites": [["Ti", "4a", 0, 0, 0], ["N", "4b", 0.5, 0.5, 0.5]]}}, "measured": ["Measured at an unlisted temperature: a = 4.238 Å (Acta Chemica Scandinavica, 1954; COD 1100036). The relaxed volume is 2.6% larger."], "notes_on_the_results": {"notes": ["Relaxed TiN: space group Fm-3m, 2 atoms in the primitive cell, 9.76 Å³ per atom, 5.26 g/cm³", "Neighbours: Ti has 6 N at 2.14 Å and 12 Ti at 3.02 Å [TiN₆ octahedron]. N has 6 Ti at 2.14 Å.", "Formation energy: −1.522 eV per atom, from hcp Ti (space group P6_3/mmc) and N₂ molecules.", "Magnetism: no moments. No lower state came from starting with parallel spins.", "Band gap (RPBE): none, so it is a metal. The density of states at the Fermi level, averaged over about 0.1 eV, is 0.44 per eV per atom."]}, "run_times": {"this_calculation": ["RPBE single point, 4 runs (2 atoms): from 1 s (14×14×14 k-mesh, light settings) to 3 s (14×14×14 k-mesh, spin-polarised, light settings) on 4 vCPUs (Intel Xeon), summing to 9 s.", "RPBE relaxation, 2 runs (2 atoms): 8 s (17×17×17 k-mesh, 5 steps) and 9 s (22×22×22 k-mesh, 4 steps) on 4 vCPUs (Intel Xeon).", "RPBE single point with band energies (2 atoms, 13×13×13 k-mesh, bands at 332 k-points): 2 s on 4 vCPUs (Intel Xeon).", "Together these used 1.9 vCPU-minutes."]}}